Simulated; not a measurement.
{"formula": "TiFeRuRh", "space_group": "F-43m", "property": "magnetic ground state among collinear orders", "method": {"name": "r²SCAN", "program": "dft", "known_error": "On metals of V to Ni other than oxides and halides in our tests, it told rightly whether a magnet has a net moment or is an antiferromagnet in 82 of 96, made strong magnets' net moments 14% too large on average, and gave moments to 13 of 22 that have no magnetic order. Its competing phases and elements may have used any of our builds. Put on one zero, their energies agreed within 0.13 meV per atom in nine of ten, but about one magnetic run in fifty ended in another state."}, "notes": ["The moments are spins alone, and a site's is that within a sphere whose radius is about 0.4 of its atom's shortest bond.", "Moments that are too large can reverse the polarisation's sign, as they do in iron.", "r²SCAN puts the magnetic metals Cr, Fe and Co too low in energy beside many of their compounds, so one that has been made can seem unstable, most of all where that element is among its competing phases.", "In our tests r²SCAN made most magnetic metals' net moments too large, a few by over half. A weak moment can be several times too large, and even a large one may not be real."], "caution": "Some of these results are doubtful; see the notes after them.", "values": {"magnetic_order": "ferromagnetic", "kind_of_order_is_decided_in_this_method": true, "net_moment_μB_per_formula_unit": 4.75, "magnetisation_T": 1.0, "site_moments_μB": {"Fe": 3.47, "Ru": 0.79, "Rh": 0.61}, "spin_polarisation_at_fermi_level_percent": -25, "list_of_orders": [{"order": "parallel spins", "energy_meV_per_magnetic_atom": 0}, {"order": "spins opposed in 1/4 of the Fe–Fe pairs at 4.28 Å and half at 6.06 Å", "energy_meV_per_magnetic_atom": 102}, {"order": "spins opposed in 2/3 of the Fe–Fe pairs at 4.28 Å and none at 6.06 Å", "energy_meV_per_magnetic_atom": 152}, {"order": "spins opposed in 2/3 of the Fe–Fe pairs at 4.28 Å and 1/3 at 6.06 Å", "energy_meV_per_magnetic_atom": 175}]}, "structure": {"cell": {"a": 6.059}, "sites": [["Ti", "4a", 0, 0, 0], ["Fe", "4b", 0.5, 0.5, 0.5], ["Ru", "4c", 0.25, 0.25, 0.25], ["Rh", "4d", 0.75, 0.75, 0.75]], "relaxed_in": "r²SCAN", "starting_structure": "a calculated one from the Alexandria database"}, "ground_state": {"method": "r²SCAN", "program": "dft", "energy_above_hull_meV_per_atom": 32}, "notes_on_the_results": {"notes": ["By their coarse meshes of k-points, the list's energies can be several meV off.", "The polarisation is averaged over about 0.1 eV, and is negative since it favours the minority spin.", "This is the lowest state found from seven collinear starts. The list's distances and energies, per Fe, are from rougher runs with fewer k-points, on the structure relaxed from parallel spins. With the two compared states relaxed and with the full k-points, the best other state of short period (spins opposed in 2/3 of the pairs at 4.28 Å and none at 6.06 Å) lies 154 meV per Fe higher. An order that turns over less often, as with two layers up and two down, or unevenly, as with one spin in four, lies closer to parallel spins, at +102 meV per Fe in the rougher runs, but isn't counted as the best other state. The list leaves out further states, from +183 up.", "The ground state leaves out spin–orbit coupling, which is strong on Ru, and can change or remove the moments, and with them the order and any gap."]}}